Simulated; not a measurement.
{"formula": "PrPdIn", "space_group": "P-62m", "property": "optical response and colour of a metal", "method": {"name": "r²SCAN", "program": "our DFT code", "known_error": "In our tests on 21 metals, its reflectance near 633 nm missed the measured one by 4 percentage points in the median, but by 19 to 28 in copper, TiN and AuAl₂, and in an earlier test by 38 in VN."}, "notes": ["The spectrum is that of independent particles, without local fields or spin–orbit coupling. The free electrons' damping isn't calculated, but taken as 0.1 eV. The transitions between bands are smeared by 0.1 eV, and their lifetimes, which would smooth peaks and dips, are left out.", "A reflectance is a flat surface's at normal incidence, and the colour is that of its mirror reflection in daylight. They and ε are means over polarisations. The film is free-standing and has that mean ε, and the sunlight is AM1.5G. The sphere is far smaller than the wavelength, and a value for a range is a mean over photon energy. The dip is the lowest clear local minimum from 390 to 750 nm, and its place is only rough.", "The 4f electrons of Pr are held in the core, so every transition from or to them is missing.", "The lowest plasmon is taken as the first energy at which ε₁ rises through zero with an ε₂ under 2, or under 5 if that zero is sharp. The strongest peak of energy loss can lie far higher. Over 8 eV ε₁ often grazes zero, so the plasmon can be many eV wide, and another zero could have counted. Its energy hasn't been tested against measurement.", "The remaining notes are on the crystal's structure and ground state.", "Pr is calculated as trivalent, with its 4f electrons held in the core, so their moment and levels are left out. Its PAW file is pslibrary's, regenerated with an added f projector that was set by agreement with VASP."], "caution": "The crystal's structure or ground state is in some doubt; see the notes after the results.", "structure": {"cell": {"a": 7.754, "c": 4.077}, "sites": [["Pr", "3f", 0.4136, 0, 0], ["Pd", "1a", 0, 0, 0], ["Pd", "2d", "1/3", "2/3", 0.5], ["In", "3g", 0.7516, 0, 0.5]], "relaxed_in": "r²SCAN", "starting_structure": "a calculated one from the Materials Project"}, "values": {"unscreened_plasma_energy_of_free_electrons_eV": 3.47, "least_unscreened_plasma_energy_over_polarisations_eV": 2.92, "polarisation_of_plasmon_and_onset": "along c", "lowest_plasmon_eV": 11.78, "interband_onset_eV": null, "reflectance_percent": {"450 nm": 45, "550 nm": 53, "633 nm": 50, "650 nm": 51}, "permittivity_at_633_nm": {"ε1": 1.9, "ε2": 18}, "dip_in_reflectance": {"wavelength_nm": 440, "reflectance_percent": 45}, "interband_ε2": {"0.5 eV": 50, "0.75 eV": 33, "1 eV": 28, "1.25 eV": 25, "1.5 eV": 18, "2 eV": 18, "3 eV": 16, "5 eV": 6.9}, "colour_CIELAB": {"L*": 77, "a*": -3, "b*": 6, "C*": 6}, "sunlight_absorbed_by_an_opaque_piece_percent": 44, "daylight_through_a_10_nm_film_percent": 25, "width_of_hyperbolic_range_eV": 0.0, "absorption_of_a_small_sphere_in_water_um2_per_um3": {"400 to 700 nm": 16, "700 to 1350 nm": 6.5}, "mean_interband_ε2_from_800_to_2500_nm": 29}, "ground_state": {"method": "r²SCAN", "program": "our DFT code", "energy_above_hull_meV_per_atom": 0, "magnetic_order_without_4f_moments": "none"}, "notes_on_the_results": {"notes": ["The free electrons' plasma energy is 3.47 eV (2.9 across c and 4.4 along c). The plasmon is given for light polarised along c, where the crystal conducts best. That polarisation's ε₁ first rises through zero at 1.46 eV, but with an ε₂ of 17 that is too damped to count as a plasmon. The lowest zero that is sharp, or has little loss, is the plasmon at 11.78 eV.", "Up to 8 eV, the mean ε₂ of the transitions between bands has a local peak of 17 at 3.1 eV. For light polarised along c, the ε₂ of the transitions between bands is already over 1 at 0.3 eV, the lowest energy that is looked at, so no onset is given. A clear window, in which it stays under 1 just above the plasmon, is looked for only where the plasmon lies under 5 eV.", "At 633 nm, by axis, ε is 3.8 + 17i across c and −1.9 + 19i along c. Depending on the polarisation, it reflects 48% across c and 55% along c, a contrast of 7 points.", "The absorption of a small sphere of it in water has no strong, clear peak between 0.5 and 5 eV, but rises to 77 μm² per μm³ by 5 eV. The sphere's plasmon needs ε₁ near −3.5 and a small ε₂.", "From 2.39 eV to 2.82 eV, ε₁ is negative for one polarisation and positive for another, and that is the widest of several such stretches. But to count as hyperbolic it has to be larger in size than ε₂ in both, and no such range is 0.05 eV wide. Within that stretch it comes nearest at 2.52 eV, where ε is −3.4 + 16i across c and 2.5 + 10i along c.", "The remaining notes are on the crystal's structure and ground state.", "Learned potentials relaxed some other structures of this formula and put them higher, and DFT didn't calculate them, so one may still be lower."]}, "run_times": {"this_property": ["Our DFT code, r²SCAN single point with independent-particle optics (9 atoms, 396 k-points, 90 empty bands): 54 min on 4 vCPUs (AMD EPYC)."]}}